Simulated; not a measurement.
{"formula": "Hg3ZrS2Cl6", "space_group": "P2_1/c", "property": "large polarons", "method": {"name": "r²SCAN+rVV10, by Fröhlich's model and Feynman's solution of it, from the band masses, the Born charges and the vibrations at Γ, with the response to a field in r²SCAN", "program": "dft", "known_error": "In our tests on six simple semiconductors and halides, the electrons' coupling lay within 20% of the value that follows from measurements in five (listed by Devreese, arXiv:cond-mat/0004497) and was half of it in CuCl (whose measured phonon we took from memory), and holes, edges of d or f bands and compounds of Pb, Bi or Po weren't tested."}, "notes": ["Spin–orbit coupling is left out. Where an edge is made of the levels of Hg, other than s levels, it can change that carrier's mass severalfold, and the other values change with the mass.", "Masses are in electron masses, at the polar phonons' energy from each band edge, and α is the Fröhlich coupling. The model leaves out short-range forces, which can trap a carrier whatever its α.", "Here k is in the reciprocal vectors of the cell that is given.", "The remaining notes are on the crystal's structure and ground state.", "The gap of a halide in r²SCAN+rVV10 is typically 25 to 35% too narrow, by our tests."], "caution": "Some of these results are doubtful; see the notes after them.", "structure": {"cell": {"a": 6.546, "b": 7.337, "c": 12.95, "beta": 92.29}, "sites": [["Hg", "2a", 0, 0, 0], ["Hg", "4e", 0.0081, 0.1971, 0.2631], ["Zr", "2d", 0.5, 0, 0.5], ["S", "4e", 0.1633, 0.5435, 0.6688], ["Cl", "4e", 0.1738, 0.6432, 0.9397], ["Cl", "4e", 0.3544, 0.0548, 0.6702], ["Cl", "4e", 0.3697, 0.2049, 0.9342]], "relaxed_in": "r²SCAN+rVV10", "starting_structure": "a measured one from the Crystallography Open Database"}, "values": {"electron_frohlich_coupling": 4.19, "electron_polaron_binding_meV": 92, "electron_polaron_mass_m_e": 3.2, "hole_frohlich_coupling": 6.03, "hole_polaron_binding_meV": null, "hole_polaron_mass_m_e": null, "mean_longitudinal_polar_phonon_meV": 21}, "ground_state": {"method": "r²SCAN+rVV10", "program": "dft", "energy_above_hull_meV_per_atom": 0, "magnetic_order": "none"}, "notes_on_the_results": {"notes": ["ε∞ is 4.50 and ε₀ is 12.5, and 1/ε∞ − 1/ε₀, as a mean over directions, is 0.142. The longitudinal polar modes that screen most lie between 8 and 44 meV. One mean stands for them only roughly.", "Electrons, at the zone-boundary point k = (0.5, 0.5, −0.5): the conductivity mass is 1.1, and α uses ⟨√m⟩² = 1.2, over 2 bands. Summed over the polar modes, α is 4.19, and with a mean phonon of 21 meV the length √(ħ/2mω) is 12.6 Å. The polaron is bound by 92.2 meV, and its mass is 3.2. The bands' mixing, which is left out, would make the polaron heavier. Another valley at a point near k = (0.5, 0, 0), 0.07 eV further from the gap, is left out.", "Holes, at a point near k = (0.1, 0.01, −0.24): the conductivity mass is 2.2, and α uses ⟨√m⟩² = 2.5. Summed over the polar modes, α is 6.03, and with a mean phonon of 21 meV the length √(ħ/2mω) is 8.6 Å. The polaron is bound by 139 meV, and its mass is 39. With the band's anisotropy, the coupling is taken to add to the polaron's mass as α = 7.26 would in a round band. By direction and band, the masses run from about 1.1 to 4.4 or more, so one mass stands for them only roughly. The polaron's binding and mass count as no value, since so strongly coupled a carrier may well trap itself and hop, which a large polaron's model doesn't describe."]}, "run_times": {"this_property": ["r²SCAN+rVV10 finite-difference Γ-point phonons with their ground state (24 atoms, 18 k-points): 3.8 min on 16 vCPUs (Intel Xeon 6975P-C).", "r²SCAN DFPT permittivity and Born charges with their ground state (24 atoms, 18 k-points, further k-points of its own for the field's response): 87 s on 4 vCPUs (Intel Xeon 6975P-C).", "r²SCAN+rVV10 single point with band energies, 5 runs (24 atoms, 18 k-points): from 8 s (bands at 20 k-points) to 45 s (bands at 392 k-points) on 16 vCPUs (AMD EPYC), summing to 1.7 min.", "Together these used 93 vCPU-minutes."]}}